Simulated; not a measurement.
{"formula": "Cs2KTiF6", "space_group": "Immm", "property": "infrared spectrum", "method": {"name": "r²SCAN+U (U = 1.4 eV on Ti), from the harmonic vibrations at Γ and the Born charges, with those charges from Berry phases, and with the electronic permittivity in HSE06", "program": "dft", "known_error": "In our tests of r²SCAN on 200 measured infrared and Raman lines of 41 crystals, half of the frequencies were within 1.6% and nine in ten within 7%, soft ones worst, but no intensity was compared with a measurement; none of those tests was on a magnet."}, "notes": ["In our tests HSE06's electronic permittivity was 5% below the measured one in MnO, and 7 to 25% below PBEsol+U's in four oxides.", "By symmetry, the optical modes are 4Ag + 2B1g + 3B2g + 3B3g, seen in Raman spectra alone; 4B1u + 5B2u + 5B3u, seen in infrared spectra alone; and Au, seen in neither.", "Only a few kinds of bond are examined in naming a mode's motion, so it may also stretch others.", "The lines are at their harmonic, transverse frequencies. Stability away from Γ wasn't calculated. Intensities are areas, averaged over directions and for a mole of the formula as it's written. A relative one has the largest as 100, and is null where symmetry forbids the line. Brackets give the direction of the field that is absorbed. Only the main shares of the kinetic energy are given.", "The remaining notes are on the crystal's structure and ground state.", "In our tests on five chlorides and bromides, the gap in r²SCAN with a U was up to 1.5 eV too narrow. We have tested no fluoride, whose gap may be several eV too narrow.", "r²SCAN+U can choose the wrong magnetic order, or give one to a crystal that really has none.", "A U can give moments to a compound with one d electron that really has none, as it does the metal SrVO₃, and VO₂, whose ions really pair.", "With a U, an order of the d orbitals can distort a crystal far more than it really does."], "caution": "Some of these results are doubtful; see the notes after them.", "values": {"infrared_active_lines": 14, "strongest_line_cm-1": 491, "its_intensity_km_per_mol": 550, "total_intensity_km_per_mol": 2277, "highest_polar_longitudinal_frequency_cm-1": 561, "lines": [{"frequency_cm-1": 54, "symmetry": "B3g", "relative_intensity": null, "raman_active": true, "kinetic_energy": "F 82%, Cs 18%", "motion": "turns TiF₆ groups"}, {"frequency_cm-1": 58, "symmetry": "B1g", "relative_intensity": null, "raman_active": true, "kinetic_energy": "F 100%", "motion": "turns TiF₆ groups"}, {"frequency_cm-1": 63, "symmetry": "B2g", "relative_intensity": null, "raman_active": true, "kinetic_energy": "Cs 89%"}, {"frequency_cm-1": 63, "symmetry": "Ag", "relative_intensity": null, "raman_active": true, "kinetic_energy": "Cs 100%"}, {"frequency_cm-1": 63, "symmetry": "B3g", "relative_intensity": null, "raman_active": true, "kinetic_energy": "Cs 82%, F 18%"}, {"frequency_cm-1": 67, "symmetry": "B2g", "relative_intensity": null, "raman_active": true, "kinetic_energy": "F 89%", "motion": "turns TiF₆ groups"}, {"frequency_cm-1": 78, "symmetry": "B2u (∥ b)", "relative_intensity": 15, "raman_active": false, "kinetic_energy": "Cs 43%, F 37%"}, {"frequency_cm-1": 82, "symmetry": "B3u (∥ a)", "relative_intensity": 14, "raman_active": false, "kinetic_energy": "Cs 43%, F 37%"}, {"frequency_cm-1": 82, "symmetry": "B1u (∥ c)", "relative_intensity": 13, "raman_active": false, "kinetic_energy": "Cs 43%, F 36%"}, {"frequency_cm-1": 124, "symmetry": "B1g", "relative_intensity": null, "raman_active": true, "kinetic_energy": "F 100%", "motion": "stretches Ti–F antisymmetrically"}, {"frequency_cm-1": 138, "symmetry": "B2u (∥ b)", "relative_intensity": 2, "raman_active": false, "kinetic_energy": "F 96%", "motion": "bends TiF₆ groups"}, {"frequency_cm-1": 143, "symmetry": "B3u (∥ a)", "relative_intensity": 7, "raman_active": false, "kinetic_energy": "F 88%", "motion": "bends TiF₆ groups"}, {"frequency_cm-1": 156, "symmetry": "Au", "relative_intensity": null, "raman_active": false, "kinetic_energy": "F 100%", "motion": "bends TiF₆ groups"}, {"frequency_cm-1": 163, "symmetry": "B1u (∥ c)", "relative_intensity": 22, "raman_active": false, "kinetic_energy": "K 75%, F 24%"}, {"frequency_cm-1": 164, "symmetry": "B2u (∥ b)", "relative_intensity": 22, "raman_active": false, "kinetic_energy": "K 71%, F 28%"}, {"frequency_cm-1": 167, "symmetry": "B3u (∥ a)", "relative_intensity": 19, "raman_active": false, "kinetic_energy": "K 63%, F 36%"}, {"frequency_cm-1": 174, "symmetry": "B2g", "relative_intensity": null, "raman_active": true, "kinetic_energy": "F 100%", "motion": "bends TiF₆ groups"}, {"frequency_cm-1": 211, "symmetry": "B3g", "relative_intensity": null, "raman_active": true, "kinetic_energy": "F 100%", "motion": "bends TiF₆ groups"}, {"frequency_cm-1": 233, "symmetry": "Ag", "relative_intensity": null, "raman_active": true, "kinetic_energy": "F 100%", "motion": "bends TiF₆ groups"}, {"frequency_cm-1": 258, "symmetry": "B3u (∥ a)", "relative_intensity": 5, "raman_active": false, "kinetic_energy": "F 57%, Ti 33%", "motion": "bends TiF₆ groups"}, {"frequency_cm-1": 267, "symmetry": "B2u (∥ b)", "relative_intensity": 4, "raman_active": false, "kinetic_energy": "F 60%, Ti 31%", "motion": "bends TiF₆ groups"}, {"frequency_cm-1": 269, "symmetry": "B1u (∥ c)", "relative_intensity": 3, "raman_active": false, "kinetic_energy": "F 63%, Ti 29%", "motion": "bends TiF₆ groups"}, {"frequency_cm-1": 398, "symmetry": "Ag", "relative_intensity": null, "raman_active": true, "kinetic_energy": "F 100%", "motion": "stretches Ti–F antisymmetrically"}, {"frequency_cm-1": 460, "symmetry": "B1u (∥ c)", "relative_intensity": 92, "raman_active": false, "kinetic_energy": "F 52%, Ti 48%", "motion": "stretches Ti–F antisymmetrically"}, {"frequency_cm-1": 468, "symmetry": "B3u (∥ a)", "relative_intensity": 95, "raman_active": false, "kinetic_energy": "F 57%, Ti 43%", "motion": "stretches Ti–F antisymmetrically"}, {"frequency_cm-1": 491, "symmetry": "B2u (∥ b)", "relative_intensity": 100, "raman_active": false, "kinetic_energy": "F 54%, Ti 46%", "motion": "stretches Ti–F antisymmetrically"}, {"frequency_cm-1": 516, "symmetry": "Ag", "relative_intensity": null, "raman_active": true, "kinetic_energy": "F 100%", "motion": "stretches Ti–F symmetrically"}]}, "structure": {"cell": {"a": 6.371, "b": 6.472, "c": 9.158}, "sites": [["Cs", "4i", 0, 0, 0.2513], ["K", "2b", 0, 0.5, 0.5], ["Ti", "2d", 0.5, 0, 0.5], ["F", "4j", 0.5, 0, 0.2803], ["F", "8n", 0.2142, 0.2798, 0]], "relaxed_in": "r²SCAN+U (U = 1.4 eV on Ti)", "starting_structure": "a measured one from the Crystallography Open Database"}, "ground_state": {"method": "r²SCAN+U", "program": "dft", "energy_above_hull_meV_per_atom": 0, "magnetic_order": "ferromagnetic", "kind_of_order_is_decided_in_this_method": false}, "notes_on_the_results": {"notes": ["The second strongest line, at 468 cm⁻¹, is 95% as strong as the strongest, so a small error could make them change places.", "The Born charges, as means over directions and each element's atoms, are 1.33 for Cs, 1.29 for K, 3.23 for Ti and −1.19 for F. A line's dipole needn't follow from the mean Born charges, since their principal values run from −1.72 to −0.92 for F.", "The remaining notes are on the crystal's structure and ground state.", "The crystal's relaxation began in space group Fm-3m with 10 atoms in the primitive cell, and didn't keep that symmetry.", "The magnetic order is undecided, since the lowest states are too close to rank with confidence."]}, "run_times": {"this_property": ["r²SCAN+U finite-difference Γ-point phonons with their ground state (10 atoms, 72 k-points, spin-polarised): 5.1 min on 16 vCPUs (AMD EPYC).", "r²SCAN+U single point with Berry-phase polarisation, 11 runs (10 atoms, 5×5×5 k-mesh, spin-polarised): 16 to 47 s each on 4 vCPUs (AMD EPYC), summing to 5.0 min.", "r²SCAN+U single point with Berry-phase polarisation, 4 runs (10 atoms, 5×5×5 k-mesh, spin-polarised): 18 to 28 s each on 16 vCPUs (AMD EPYC), summing to 90 s.", "HSE06 single point (10 atoms, 3×3×3 k-mesh, spin-polarised): 45 s on 16 vCPUs (AMD EPYC).", "HSE06 DFPT permittivity and Born charges with their ground state (10 atoms, 3×3×3 k-mesh, further k-points of its own for the field's response, spin-polarised): 2.5 min on 16 vCPUs (AMD EPYC).", "Together these used 3.0 vCPU-hours."]}}